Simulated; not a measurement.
{"formula": "Ba3SrZn2W2O12", "space_group": "R3m", "property": "Seebeck coefficient against doping and temperature", "of": {"carriers": "holes"}, "method": {"name": "Boltzmann equation at a constant relaxation time, on HSE06's bands with spin–orbit coupling, as our own script fitted them to its levels and r²SCAN's", "program": "The DFT code and BoltzTraP2 26.3.1", "known_error": "In our only tests with gaps over 1 eV in r²SCAN, on three oxides and TiCoSb, whose gaps reach 2.2 eV, it fell short of all 14 measured coefficients, typically by a third."}, "notes": ["BoltzTraP2 interpolated the bands from 141 k-points that symmetry leaves distinct, and misses further points near the edges by about 3 meV.", "Each mass is that of one parabolic band with as many holes and the same conductivity or Seebeck coefficient.", "The values without an axis are for grains of all orientations side by side.", "While one sign of carrier conducts, the coefficient depends on how the relaxation time changes with energy, and not on its length. The second set of values has scattering in proportion to the density of states, which in doped crystals missed measurements by more, nearly always falling short, and sometimes had the wrong sign.", "Doping only moves the Fermi level in the static crystal's bands, which is crude at 10²¹ per cm³. Phonon drag and polarons are left out, and whether the crystal can be so doped or so heated isn't calculated.", "The remaining notes are on the crystal's structure and ground state.", "In a wide-gap oxide of Ti, V, Nb, Ta, Mo or W, the gap in r²SCAN is typically 0 to 15% below the measured edge of absorption, by our tests."], "caution": "Some of these results are doubtful; see the notes after them.", "structure": {"cell": {"a": 5.716, "c": 27.984}, "sites": [["Ba", "3a", 0, 0, 0], ["Ba", "3a", 0, 0, 0.2499], ["Ba", "3a", 0, 0, 0.4997], ["Sr", "3a", 0, 0, 0.7498], ["Zn", "3a", 0, 0, 0.1246], ["Zn", "3a", 0, 0, 0.6251], ["W", "3a", 0, 0, 0.3756], ["W", "3a", 0, 0, 0.8739], ["O", "9b", 0.1576, 0.8424, 0.8339], ["O", "9b", 0.1599, 0.8401, 0.3362], ["O", "9b", 0.1745, 0.8255, 0.0816], ["O", "9b", 0.1748, 0.8252, 0.5806]], "relaxed_in": "r²SCAN", "starting_structure": "a calculated one from the Materials Project"}, "values": {"net_doping_per_cm3": [1e+18, 1e+19, 1e+20, 1e+21], "seebeck_coefficient_microvolt_per_K": {"300 K": [738, 541, 350, 183], "600 K": [837, 639, 441, 246], "900 K": [873, 675, 476, 279]}, "seebeck_coefficient_with_scattering_by_density_of_states_microvolt_per_K": {"300 K": [582, 385, 198, 81], "600 K": [743, 545, 350, 177], "900 K": [817, 619, 422, 233]}, "seebeck_coefficient_by_axis_microvolt_per_K": {"a": {"300 K": [740, 542, 351, 182], "600 K": [837, 639, 441, 247], "900 K": [874, 676, 478, 280]}, "c": {"300 K": [736, 539, 348, 184], "600 K": [836, 638, 440, 246], "900 K": [871, 672, 474, 276]}}, "conductivity_over_relaxation_time_1e18_per_ohm_m_s": {"300 K": [0.018, 0.18, 1.8, 16], "600 K": [0.013, 0.13, 1.3, 13], "900 K": [0.011, 0.11, 1.1, 11]}, "conductivity_over_relaxation_time_by_axis_1e18_per_ohm_m_s": {"a": {"300 K": [0.018, 0.18, 1.8, 16], "600 K": [0.014, 0.14, 1.3, 13], "900 K": [0.011, 0.11, 1.1, 11]}, "c": {"300 K": [0.018, 0.18, 1.7, 15], "600 K": [0.013, 0.13, 1.3, 12], "900 K": [0.011, 0.11, 1.1, 10]}}, "fermi_level_below_the_valence_band_top_eV": {"300 K": [-0.14, -0.08, -0.02, 0.05], "600 K": [-0.36, -0.24, -0.12, 0.0], "900 K": [-0.61, -0.43, -0.25, -0.06]}, "conductivity_mass_in_electron_masses": {"300 K": [1.6, 1.6, 1.6, 1.8], "600 K": [2.1, 2.1, 2.1, 2.2], "900 K": [2.6, 2.6, 2.6, 2.6]}, "seebeck_mass_in_electron_masses": {"300 K": [6.7, 6.7, 7.0, 8.3], "600 K": [7.2, 7.2, 7.2, 7.1], "900 K": [6.3, 6.3, 6.3, 6.2]}, "highest_power_factor_over_relaxation_time_1e10_W_per_m_K2_s": {"300 K": 52, "600 K": 77, "900 K": 83}, "doping_at_that_power_factor_per_cm3": {"300 K": 1e+21, "600 K": 1e+21, "900 K": 1e+21}, "seebeck_coefficient_at_that_power_factor_microvolt_per_K": {"300 K": 183, "600 K": 246, "900 K": 279}, "gap_of_these_bands_eV": 4.44}, "ground_state": {"method": "r²SCAN", "program": "dft", "energy_above_hull_meV_per_atom": 6, "magnetic_order": "none"}, "notes_on_the_results": {"notes": ["The bands are r²SCAN's, corrected by a fit to HSE06's own levels at 58 k-points. Near the edges the fit misses a point that is left out of it by about 22 meV, on average.", "The bands have a gap of 4.44 eV, against a gap of 3.31 eV in r²SCAN with spin–orbit coupling.", "Within 0.3 eV of their top, the valence bands have maxima at Γ (one valley), at the zone-boundary point k = (0, 0.5, 1) (3 valleys), at Γ (one valley, shared by 2 bands, 0.06 eV lower), at Γ (one valley, shared by 2 bands, 0.08 eV lower) and further off at other points. Here k is in the reciprocal axes of the conventional cell. Near the valence band's top the fit misses one of HSE06's own levels by 84 meV, so a valley there may be only the fit's, and the holes' masses and coefficients may be well off. Valleys with a barrier of under 15 meV between them count as one.", "The highest power factor is sought among the dopings of 10¹⁷ to 10²¹ per cm³ that give the coefficient the carriers' own sign, and leave the Fermi level within 0.5 eV of the gap. At 300, 600 and 900 K it is still rising at one of those limits."]}, "run_times": {"this_property": ["r²SCAN+SOC single point with band energies, 6 runs (20 atoms, 32 k-points): from 16 s (bands at 6 k-points) to 64 s (bands at 70 k-points) on 16 vCPUs (AMD EPYC), summing to 3.1 min.", "Gaussian-process model of a hybrid's correction to the bands, 5 runs: 1 to 4 s each on 4 vCPUs (Intel Xeon), summing to 12 s.", "HSE06+SOC single point with band energies, 5 runs (20 atoms, 16 k-points, light settings): from 4.5 min (bands at 9 k-points) to 5.1 min (bands at 12 k-points) on 16 vCPUs (AMD EPYC), summing to 24 min.", "BoltzTraP2, band interpolation and Boltzmann transport (20 atoms, 40 bands, 141 irreducible k-points): 10 s on 4 vCPUs (AMD EPYC).", "BoltzTraP2, band interpolation and search for valleys (20 atoms, 40 bands, 141 irreducible k-points): 5 s on 4 vCPUs (AMD EPYC).", "Together these used 7.3 vCPU-hours."]}}